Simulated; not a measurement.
{"formula": "Ca2Mg(BO3)2", "space_group": "R-3m", "property": "Bader charges", "method": {"name": "r²SCAN, with Bader's analysis of the density", "program": "our DFT code", "known_error": "In our tests on over 100 crystals, our DFT code's and VASP's mean charges of an element differed by 0.01 e in the median, and by about 0.3 e at most, in perchlorates, where our DFT code's match a calculation with all the electrons."}, "notes": ["A Bader charge is not an oxidation state: in a salt it's usually smaller, and in an alloy it also counts how the atoms share the space.", "Our own script averages the atoms' charges, and gives any maximum of the density on a bond between two like atoms of a non-metal or metalloid to those atoms.", "The remaining notes are on the crystal's structure and ground state.", "The gap in r²SCAN is typically 20 to 30% too narrow, by our tests."], "caution": "The crystal's structure or ground state is in some doubt; see the notes after the results.", "values": {"mean_charges_e": {"Ca": 1.63, "Mg": 1.77, "B": 2.4, "O": -1.64}, "mean_basin_volumes_Å3": {"Ca": 12.1, "Mg": 4.4, "B": 1.5, "O": 14.1}}, "structure": {"cell": {"a": 5.052, "c": 15.736}, "sites": [["Ca", "6c", 0, 0, 0.2125], ["Mg", "3a", 0, 0, 0], ["B", "6c", 0, 0, 0.4172], ["O", "18h", 0.1567, 0.8433, 0.5819]], "relaxed_in": "r²SCAN", "starting_structure": "a calculated one from the Open Quantum Materials Database"}, "ground_state": {"method": "r²SCAN", "program": "our DFT code", "energy_above_hull_meV_per_atom": 55, "magnetic_order": "none"}, "notes_on_the_results": {"notes": ["The remaining notes are on the crystal's structure and ground state.", "Another structure of this formula, one from OQMD in space group C2/m, lies 48 meV per atom below the crystal."]}, "run_times": {"this_property": ["Our DFT code, r²SCAN single point with Bader charges (11 atoms, 432 k-points): 14 s on 4 vCPUs (AMD EPYC)."]}}